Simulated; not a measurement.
{"formula": "Ag3Au2Ge", "space_group": "Imma", "property": "relaxed structure and formation energy", "method": {"name": "r²SCAN", "program": "dft", "known_error": "On alloys and other crystals with few anions or none in our tests, it missed measured formation enthalpies by 0.05 eV per atom and volumes by 1.5% on average. Its competing phases and elements may have used any of our builds. Put on one zero, their energies agreed within 0.13 meV per atom in nine of ten, but about one magnetic run in fifty ended in another state."}, "notes": ["A learned potential took the relaxation's first steps, and DFT finished it. No distortion of lower symmetry was looked for, except any that an order of spins or orbitals brings, so the crystal may be unstable against one.", "The values with spin–orbit coupling rest on a further run, with no atom moved. All the others leave it out.", "The hull is built from a list of measured and predicted phases of these elements, in the same method. Most of those were relaxed by a learned potential and then loosely by DFT, which in a few left the potential's cell as it was.", "In our tests the cohesive energies of 22 transition metals missed by 0.4 eV per atom on average, and a compound carries its elements' errors in proportion.", "The states at the Fermi level are averaged over about 0.1 eV.", "A label such as Ag1 counts that element's sites, in the structure's order.", "The formation energy is relative to fcc Ag, fcc Au and diamond Ge.", "Our list of phases has no other structure of this formula, so none was compared."], "values": {"formation_energy_eV_per_atom": 0.072, "energy_above_hull_meV_per_atom": 131, "cohesive_energy_eV_per_atom": 3.15, "band_gap_eV": 0.0, "states_at_fermi_level_per_eV_per_atom": 0.29, "unenhanced_sommerfeld_coefficient_mJ_per_K2_per_mol_of_atoms": 0.69, "density_g_per_cm3": 12.22, "volume_Å3_per_atom": 17.9, "magnetic_order": "none", "formation_energy_with_spin_orbit_eV_per_atom": 0.071, "band_gap_with_spin_orbit_eV": 0.0, "states_at_fermi_level_with_spin_orbit_per_eV_per_atom": 0.29, "dimensions_of_bonding": 3, "is_polar": false, "nearest_neighbours_Å": {"Ag–Ge": 2.49, "Au–Ge": 2.69, "Ag–Au": 2.85}, "neighbours": {"Ag1": "4 Ge (1 at 2.49, 1 at 2.59 and 2 at 2.99 Å, the nearest two 180° apart), 2 Ag at 2.90 Å and 4 Au at 3.02 Å", "Ag2": "6 Au (2 at 2.85 and 4 at 3.01 Å), 5 Ag (3 at 2.90, 1 at 3.08 and 1 at 3.09 Å) and 1 Ge at 3.20 Å", "Au": "2 Ge at 2.69 Å, 8 Ag (2 at 2.85, 4 at 3.01 and 2 at 3.02 Å) and 2 Au at 2.90 Å", "Ge": "6 Ag (2 at 2.49 to 2.59 and 4 at 2.99 to 3.20 Å) and 4 Au at 2.69 Å"}, "shortest_distances_of_other_pairs_Å": {"Ge–Ge": 3.45}, "lowest_mixture_of_other_formulas": [{"formula": "Ag4Au3", "space_group": "Immm", "share_of_atoms": 0.7, "formation_energy_eV_per_atom": -0.074, "structure_is_from": "Alexandria"}, {"formula": "Ge", "share_of_atoms": 0.167}, {"formula": "Ag3Au", "space_group": "Pm-3m", "share_of_atoms": 0.133, "formation_energy_eV_per_atom": -0.059, "structure_is_from": "the Materials Project"}], "energy_above_that_mixture_meV_per_atom": 131}, "structure": {"cell": {"a": 5.806, "b": 14.57, "c": 5.078}, "sites": [["Ag", "4e", 0, 0.25, 0.0772], ["Ag", "8h", 0, 0.0601, 0.2495], ["Au", "8g", 0.25, 0.6083, 0.25], ["Ge", "4e", 0, 0.25, 0.5672]], "relaxed_in": "r²SCAN", "before_relaxation": {"source": "a calculated one from the Alexandria database", "space_group": "Imma", "cell": {"a": 5.937, "b": 14.545, "c": 5.126}, "sites": [["Ag", "4e", 0, 0.25, 0.0666], ["Ag", "8h", 0, 0.0615, 0.2504], ["Au", "8g", 0.25, 0.608, 0.25], ["Ge", "4e", 0, 0.25, 0.5574]]}}, "notes_on_the_results": {"notes": ["No lower state came from starting with parallel spins.", "Its electrons could fill whole bands, but these overlap the next by at least 1.43 eV."]}, "run_times": {"relaxation_and_ground_state": ["The learned potential PET-MAD, first guess at the structure, which DFT may not use (12 atoms): 15 s on 4 vCPUs (Intel Xeon).", "r²SCAN single point, 5 runs (12 atoms): from 18 s (147 k-points, light settings) to 43 s (400 k-points) on 4 vCPUs (Intel Xeon), summing to 2.4 min.", "r²SCAN relaxation, 2 runs (12 atoms, 6 steps): 22 s (200 k-points) and 41 s (400 k-points) on 16 vCPUs (Intel Xeon).", "r²SCAN single point with band energies (12 atoms, 200 k-points, bands at 220 k-points): 32 s on 16 vCPUs (Intel Xeon).", "r²SCAN single point with density of states (12 atoms, 100 k-points, 800-point k-mesh for the density of states): 14 s on 16 vCPUs (Intel Xeon).", "r²SCAN+SOC single point with density of states (12 atoms, 100 k-points, 800-point k-mesh for the density of states): 47 s on 16 vCPUs (Intel Xeon).", "Together these used 52 vCPU-minutes."]}}